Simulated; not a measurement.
{"formula": "KCu3Se2", "space_group": "C2/m", "property": "effective masses", "method": {"name": "r²SCAN without spin–orbit coupling or phonons, as the bare bands' conductivity masses, averaged over each edge's carriers at 300 K", "program": "The DFT code and BoltzTraP2 26.3.1"}, "notes": ["A carrier's mass is the harmonic mean over directions.", "The distance to the next band is the least at one k-point, among the states within 0.1 eV of the edge.", "Coordinates of k are in the reciprocal axes of the conventional cell.", "The remaining notes are on the crystal's structure and ground state.", "r²SCAN puts Cu's and Ag's filled d levels too high, so such a compound's gap is typically 0.6 to 1.1 eV too narrow, and can close."], "caution": "Some of these results are doubtful; see the notes after them.", "structure": {"cell": {"a": 15.172, "b": 3.995, "c": 8.4, "beta": 112.23}, "sites": [["K", "4i", 0.1356, 0, 0.0477], ["Cu", "4i", 0.0603, 0, 0.4135], ["Cu", "4i", 0.3106, 0, 0.5527], ["Cu", "4i", 0.4143, 0, 0.3775], ["Se", "4i", 0.1976, 0, 0.6878], ["Se", "4i", 0.4777, 0, 0.7663]], "relaxed_in": "r²SCAN", "starting_structure": "a calculated one from the Open Quantum Materials Database"}, "values": {"electron_mass_mₑ": 0.22, "electron_masses_by_direction_mₑ": {"at 6° from the normal to the ab plane": 0.18, "at 6° from a": 0.24, "along b": 0.26}, "electron_density_of_states_mass_mₑ": 0.2, "effective_density_of_conduction_states_at_300_K_per_cm3": 2.3e+18, "conduction_bottom_at": "Γ", "distance_to_the_next_conduction_band_eV": 0.83, "hole_mass_mₑ": 0.7, "hole_masses_by_direction_mₑ": {"along b": 0.26, "at 2° from a": 3.3, "at 2° from the normal to the ab plane": 8.0}, "hole_density_of_states_mass_mₑ": 2.7, "effective_density_of_valence_states_at_300_K_per_cm3": 1.1e+20, "valence_top_at": "near k = (0.3, 0, −0.29)", "distance_to_the_next_valence_band_eV": 0.0}, "ground_state": {"method": "r²SCAN", "program": "dft", "energy_above_hull_meV_per_atom": 23, "magnetic_order": "none"}, "notes_on_the_results": {"notes": ["The gap of these bands, 0.39 eV, is well under HSE06's with spin–orbit coupling, 1.03, so a light band's mass is probably too light.", "The remaining notes are on the crystal's structure and ground state.", "Learned potentials relaxed some other structures of this formula and put them higher, and DFT didn't calculate them, so one may still be lower."], "on_the_method": {"known_error": "These bands' gap is far from HSE06's, which our tests don't cover, and a light band's mass can then be off by a factor of two or more."}}, "run_times": {"this_property": ["r²SCAN single point with band energies, 6 runs (12 atoms, 108 k-points): from 9 s (bands at 64 k-points) to 20 s (bands at 320 k-points) on 16 vCPUs (AMD EPYC), summing to 93 s.", "r²SCAN single point with band energies (12 atoms, 108 k-points, bands at 1 k-point): 14 s on 4 vCPUs (AMD EPYC).", "BoltzTraP2, band interpolation and Boltzmann transport (12 atoms, 4 bands, 654 irreducible k-points): 37 s on 4 vCPUs (Intel Xeon).", "Together these used 28 vCPU-minutes."]}}